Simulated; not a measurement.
{"film": "amorphous ZnSnO₃", "guest": "Bi", "method": "Plane-wave PAW DFT in our DFT code, at Γ, in fixed periodic cells with one added atom of the guest. Many starts were proposed by a learned potential, and r²SCAN found every structure here, with a cutoff of 330 eV, coarse grids and a held total spin. Energies are single points at those structures, with a free spin and the program's search for lower electronic states, in r²SCAN, r²SCAN+rVV10 and PBEsol at 570 eV, and in HSE06 and DD-PBE0 at 510 eV. (The cutoffs are smooth, and the program's warnings quote their upper ends, 10% higher.) Another method may prefer another site, spin or path than r²SCAN's. DD-PBE0 is PBE0 with 1/ε∞ of exact exchange, here 0.24. A full shell with a wide gap was tested for a magnetic state only in r²SCAN. There is no spin–orbit coupling, and no thermal or zero-point term. A cell's highest filled and lowest empty Kohn–Sham levels are given where they lie at the guest, shifted for its images, which can put them outside the gap.", "cells": "The film is modelled by 6 periodic cells, with no surface, which were chosen from 8 for a low energy and a wide gap. First the learned potential PET-MAD-S 1.6 quenched them from the melt at a median rate of about 60 K/ps, with springs to keep hot anions from pairing. r²SCAN, in an earlier build of our DFT code, then aged each by keeping whichever of over 100 local disturbances lowered it, and r²SCAN+rVV10 relaxed it to zero stress. This record uses 2 of them.", "check_against_measurements": "We found no measured energy of solution or charge level to check these against. Ten ions' bonds in silica, two silicate glasses and As₂Se₃ were a mean of 3.7% from those in X-ray absorption, and mostly too long, which missed our mark of 3%. The measured ions have compensating charges nearby, which these lack, and six are in a glass of another composition.", "known_errors": "Cells scatter by a median 0.14 eV, and in 10 trials another seed's first search moved the stablest energy by a mean of 0.15 eV (each about 6% of a typical one), and at worst by 0.65 eV. In cells four times as large, 9 energies at charge +1 moved by a mean of 0.02 eV (about 1%), 16 at +2 by 0.10 eV (2%), and 10 at higher charges by 0.25 eV (5%), and at worst by 0.53 eV. About a tenth of charged sites have a potential that is centred away from the guest, and can be further off. VASP's r²SCAN, at the same structures, differed from 21 energies of solution by a mean of 0.04 eV (1.5%). A search twice as hard found a site over 0.1 eV lower for 16 of 81 charges, and ended that much higher for 3. Real films have rarer and deeper sites, and other defects, than a few small cells do, and their density may differ.", "film_alone": {"atoms_in_a_cell": {"O": 63, "Sn": 21, "Zn": 21}, "density_g_per_cm3": 6.42, "r²SCAN_permittivity_at_Γ_as_a_median_of_three_cells": {"static": 15.03, "optical": 4.12}, "gap_at_Γ_eV": {"r²SCAN": 1.27, "r²SCAN+rVV10": 1.23, "PBEsol": 0.72, "HSE06": 2.41, "DD-PBE0": 3.04}}, "definitions": "An energy of solution is that of moving one atom from its own crystal (rhombohedral Bi, relaxed in each semilocal method on a dense mesh), or from the vacuum, to the lowest site found in a cell. Any electrons go to or from the middle of that method's gap. A real contact sets another Fermi level, and each eV higher adds the charge × 1 eV, so a negative energy needn't mean that the metal dissolves. A charge is the whole cell's, and needn't be the guest's oxidation state. Its images are corrected by Kumagai and Oba's scheme. Charges from −1 to +5 were tried. A learned potential relaxed over 100 starts in a cell, in its voids and its bonds, and at each charge r²SCAN relaxed the lowest few and some others. In cell 1 r²SCAN also started from low sites found there for Rh, Ir and Co. In cell 2 r²SCAN also started from low sites found there for Co and Ir. The guest replaces no atom, so a slow reaction with the film could end lower. A charge has values only if r²SCAN leaves no loose electron, hole or spin in the film in at least half of the cells, though the film's own bonds may take up or give a pair of electrons. A level under 0 or over the gap lies in a band. Two of the film's atoms count as bonded up to 0.33 Å over their covalent radii's sum, unless both are Si, Ge, B or P and they share two or more N, O or C neighbours. A bond is listed as broken or made only if their distance also changes by over 0.5 Å, and a metal's contacts with metals, Si or Ge aren't listed.", "stablest_charge_at_mid-gap": {"r²SCAN": "+3", "r²SCAN+rVV10": "+3", "PBEsol": "+3", "HSE06": "+3", "DD-PBE0": "+3"}, "its_mean_energy_of_solution_eV": {"from_its_crystal": {"r²SCAN": -2.54, "r²SCAN+rVV10": -2.95, "PBEsol": -3.37}, "from_the_free_atom": {"r²SCAN": -4.82, "r²SCAN+rVV10": -5.49, "PBEsol": -6.28, "HSE06": -5.33, "DD-PBE0": -5.41}}, "references'_moments_μB": {"the_free_atom": 3.0}, "mean_charge_levels_over_the_valence_edge_eV": {"r²SCAN": {"+4/+3": -0.52}, "r²SCAN+rVV10": {"+5/+4": -0.63, "+4/+3": -0.52}, "PBEsol": {"+5/+4": -0.99, "+4/+3": -0.49}, "HSE06": {"+5/+3": 0.29}, "DD-PBE0": {"+5/+3": 0.62}}, "methods_agree_on": {"the_stablest_charge": true, "the_sign_from_its_crystal": true, "the_sign_from_the_free_atom": true}, "by_charge": {"+3": {"mean_from_its_crystal_eV": {"r²SCAN": -2.54, "r²SCAN+rVV10": -2.95, "PBEsol": -3.37}, "mean_from_the_free_atom_eV": {"r²SCAN": -4.82, "r²SCAN+rVV10": -5.49, "PBEsol": -6.28, "HSE06": -5.33, "DD-PBE0": -5.41}, "r²SCAN_lowest_sites": {"cell 1": {"from_its_crystal_eV": -1.8, "charge_correction_in_that_eV": 0.68, "film's_bonds_changed": {"broken": {"Zn–O": 13}, "made": {"Sn–O": 1, "Zn–O": 13}}, "neighbours_Å": "O 2.17, O 2.38, O 2.38, O 2.38, O 2.42, O 2.42, O 2.66", "guest's_Bader_charge_e": 2.05, "cell's_moment_μB": 0, "atoms_within_3.6_Å_of_the_guest_xyz": "O -1.19 1.50 -1.01; O -0.46 -0.62 2.25; O 2.10 0.18 1.10; O -1.55 -1.79 -0.24; O 1.15 -1.79 -1.15; O 1.55 1.21 -1.42; O -0.67 2.00 1.62; O -0.93 -0.66 -2.78; Sn -0.64 -2.55 -1.90; Zn 2.26 -0.42 -2.31; Zn 0.20 2.41 -2.27; Sn 1.55 -0.43 2.97; Sn -1.76 0.81 2.88; Sn 2.97 1.82 -0.06; Sn -2.42 0.69 -2.44; Zn -0.94 -3.25 0.96; Zn -2.08 2.85 0.43"}, "cell 2": {"from_its_crystal_eV": -3.28, "charge_correction_in_that_eV": 0.55, "film's_bonds_changed": {"broken": {"Zn–O": 13, "Sn–O": 10}, "made": {"Zn–O": 19, "Sn–O": 13}}, "neighbours_Å": "O 2.17, O 2.19, O 2.31, O 2.37, O 2.48", "guest's_Bader_charge_e": 2.04, "cell's_moment_μB": 0, "atoms_within_3.6_Å_of_the_guest_xyz": "O -0.86 -1.87 -0.69; O 0.76 -0.34 -2.02; O 2.13 -0.81 0.34; O 1.30 1.90 0.57; O -2.04 0.90 -1.09; O -0.10 -1.22 2.57; O -1.53 1.26 2.06; Zn 2.48 0.57 -2.03; Zn 0.40 2.21 2.36; Zn -3.03 1.23 0.65; Sn 3.06 0.77 1.19; Zn -2.85 -0.89 -1.66; Sn 0.30 -2.25 -2.56; Zn -2.04 -0.84 2.67"}}}, "+4": {"mean_from_its_crystal_eV": {"r²SCAN": -1.39, "r²SCAN+rVV10": -1.81, "PBEsol": -2.53}, "mean_from_the_free_atom_eV": {"r²SCAN": -3.67, "r²SCAN+rVV10": -4.36, "PBEsol": -5.43, "HSE06": -4.29, "DD-PBE0": -4.39}, "r²SCAN_lowest_sites": {"cell 1": {"from_its_crystal_eV": -0.72, "charge_correction_in_that_eV": 1.3, "film's_bonds_changed": {"broken": {"Zn–O": 13}, "made": {"Sn–O": 1, "Zn–O": 13}}, "neighbours_Å": "O 2.11, O 2.26, O 2.26, O 2.33, O 2.34, O 2.37, O 2.71", "guest's_Bader_charge_e": 2.24, "cell's_moment_μB": 1.0, "lowest_empty_level": {"over_the_film's_valence_edge_eV": -0.5}, "atoms_within_3.6_Å_of_the_guest_xyz": "O -1.27 1.41 -0.91; O -0.45 -0.57 2.14; O 1.99 0.23 1.05; O 1.12 -1.71 -1.11; O -1.53 -1.75 -0.23; O 1.44 1.25 -1.41; O -0.68 2.06 1.62; O -0.97 -0.68 -2.78; Sn -0.64 -2.55 -1.89; Zn 2.22 -0.36 -2.33; Zn 0.07 2.51 -2.24; Sn 1.55 -0.39 2.96; Sn 2.93 1.86 -0.09; Sn -1.75 0.85 2.88; Zn -0.92 -3.22 0.99; Sn -2.45 0.66 -2.45; O 1.00 -3.00 1.67"}, "cell 2": {"from_its_crystal_eV": -2.06, "charge_correction_in_that_eV": 1.16, "film's_bonds_changed": {"broken": {"Zn–O": 13, "Sn–O": 10}, "made": {"Zn–O": 19, "Sn–O": 13}}, "neighbours_Å": "O 2.12, O 2.16, O 2.25, O 2.27, O 2.38", "guest's_Bader_charge_e": 2.19, "cell's_moment_μB": 1.0, "guest's_Hirshfeld_moment_μB": 0.13, "lowest_empty_level": {"over_the_film's_valence_edge_eV": -0.6, "share_on_the_guest": 0.13}, "atoms_within_3.6_Å_of_the_guest_xyz": "O -0.91 -1.81 -0.62; O 0.77 -0.36 -1.99; O 1.19 1.84 0.52; O 2.08 -0.83 0.40; O -1.96 0.88 -1.03; O -0.11 -1.20 2.54; O -1.54 1.23 2.05; Zn 2.48 0.58 -2.03; Zn 0.37 2.22 2.38; Zn -3.07 1.21 0.67; Zn -2.81 -0.90 -1.62; Sn 3.06 0.73 1.22; Sn 0.32 -2.26 -2.60; Zn -2.06 -0.86 2.69"}}}, "+5": {"mean_from_its_crystal_eV": {"r²SCAN+rVV10": -0.56, "PBEsol": -1.18}, "mean_from_the_free_atom_eV": {"r²SCAN": -2.42, "r²SCAN+rVV10": -3.11, "PBEsol": -4.08, "HSE06": -3.5, "DD-PBE0": -3.61}, "r²SCAN_lowest_sites": {"cell 1": {"charge_correction_in_that_eV": 2.44, "film's_bonds_changed": {"broken": {"Zn–O": 6}, "made": {"Zn–O": 6}}, "neighbours_Å": "O 2.00, O 2.05, O 2.05, O 2.10, O 2.17, O 2.47", "guest's_Bader_charge_e": 2.62, "cell's_moment_μB": 0, "atoms_within_3.6_Å_of_the_guest_xyz": "O -1.86 -0.11 -0.74; O 0.99 1.49 -0.99; O 1.43 -0.66 1.31; O 0.84 -1.56 -1.12; O -1.09 -1.14 1.49; O -0.76 1.74 1.58; Zn -2.40 -1.90 0.14; Sn 0.46 -2.13 2.39; O 2.26 2.10 1.41; O -1.63 -2.71 -1.53; O 0.39 -0.46 -3.46; Zn 0.53 2.22 -2.70; Zn -1.93 0.37 2.94"}, "cell 2": {"from_its_crystal_eV": -1.08, "charge_correction_in_that_eV": 1.73, "film's_bonds_changed": {"broken": {"Zn–O": 13, "Sn–O": 9}, "made": {"Zn–O": 18, "Sn–O": 12}}, "neighbours_Å": "O 2.07, O 2.08, O 2.13, O 2.14, O 2.18, O 2.29", "guest's_Bader_charge_e": 2.58, "cell's_moment_μB": 0, "atoms_within_3.6_Å_of_the_guest_xyz": "O -0.80 -1.77 -0.69; O -1.77 0.80 -0.74; O 0.98 1.85 0.39; O 0.79 -0.21 -1.98; O 2.01 -0.76 0.40; O -0.22 -0.87 2.11; O -1.68 1.46 2.02; Zn 0.19 2.39 2.23; Zn -2.73 -0.64 -1.72; Sn 2.98 0.88 1.11; Zn 2.43 0.79 -2.11; Sn 0.30 -2.09 -2.66; Zn -2.19 -0.66 2.56; Zn -3.12 1.40 0.60; Zn 2.40 -2.62 -0.04"}}}}, "charges_with_no_value": {"−1": "In r²SCAN an electron lies in the film, away from the guest, in most or all of the cells.", "0": "In r²SCAN an electron lies in the film, away from the guest, in most or all of the cells.", "+1": "In r²SCAN an electron lies in the film, away from the guest, in most or all of the cells.", "+2": "In r²SCAN an electron lies in the film, away from the guest, in most or all of the cells."}, "doubts": ["Some of these results are doubtful; see the notes after them."], "notes_on_the_results": {"doubts": ["At charge +4 in cell 2, the charge may only just stay at the guest, as it didn't in the search's first look, which can have been at another site.", "At charge +5 in cell 2, in PBEsol, a hole lies in the film, or in a new bond between its anions.", "At charge +5 in cell 2, the charge may only just stay at the guest, as it didn't in the search's first look, which can have been at another site."]}, "run_times": ["the guest's starting places, by geometry alone, 2 runs: 6 s each on 4 vCPUs (AMD EPYC 9755).", "relaxations with a learned potential, and not DFT, 28 runs (106 atoms): 4 to 19 s each on one shared H100.", "relaxations at each charge, in r²SCAN at the searches' cutoff, in our DFT code, 2 runs (106 atoms): 70 to 104 s each on one H100.", "relaxations at each charge, in r²SCAN at the searches' cutoff, in our DFT code, 8 runs (106 atoms): 182 to 445 s each on 4 vCPUs (AMD EPYC 9755).", "relaxations of the film with the guest taken out, in r²SCAN at the searches' cutoff, in our DFT code, 3 runs (105 atoms): 639 to 841 s each on 4 vCPUs (AMD EPYC 9755).", "single points in r²SCAN, with the search for lower states, in our DFT code, 3 runs (105 atoms): 129 to 164 s each on 8 vCPUs (AMD EPYC 9755).", "single points in r²SCAN, then r²SCAN+rVV10, then PBEsol, with the search for lower states, in our DFT code, 8 runs (105 to 106 atoms): 123 to 653 s each on 8 vCPUs (AMD EPYC, AMD EPYC 9755).", "single points in HSE06, then DD-PBE0, with the search for lower states, in our DFT code, 2 runs (105 atoms): 32 to 37 s each on one H200.", "single points in HSE06, then DD-PBE0, with the search for lower states, in our DFT code, 5 runs (106 atoms): 28 to 40 s each on one H100.", "single points in HSE06, then DD-PBE0, with the search for lower states, in our DFT code (106 atoms): 455 s on 16 vCPUs (AMD EPYC).", "the free atom in r²SCAN, in our DFT code (1 atoms): 50 s on 8 vCPUs (AMD EPYC).", "the free atom in r²SCAN+rVV10, in our DFT code (1 atoms): 84 s on 8 vCPUs (AMD EPYC).", "the free atom in PBEsol, in our DFT code (1 atoms): 26 s on 8 vCPUs (AMD EPYC).", "the free atom in HSE06, in our DFT code (1 atoms): 40 s on 8 vCPUs (AMD EPYC).", "the free atom in DD-PBE0, in our DFT code (1 atoms): 45 s on 8 vCPUs (AMD EPYC).", "the guest's own crystal, relaxed in r²SCAN, in our DFT code (2 atoms): 26 s on 8 vCPUs (AMD EPYC).", "the guest's own crystal, relaxed in r²SCAN+rVV10, in our DFT code (2 atoms): 35 s on 8 vCPUs (AMD EPYC).", "the guest's own crystal, relaxed in PBEsol, in our DFT code (2 atoms): 16 s on 8 vCPUs (AMD EPYC)."]}